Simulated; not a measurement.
{"step": "SiH2I2* → SiHI2* + H*", "covered_by": "(Cp)*, 6 in the cell, or 4.0 a nm²", "abbreviations": {"Cp": "cyclopentadienyl, C5H5"}, "face": "CoSi₂(111)", "about": "Part of a network of reactions for the thermal atomic layer deposition of CoSi2 on itself. The slab was cut from the crystal at rev-vdW-DF2's lattice (a = 5.349 Å), and is 10.7 Å thick, with its lowest 50% of atoms held and Si outermost. In rev-vdW-DF2 it had the lowest surface energy of 18 endings of 9 low-index faces that aren't polar, each in its smallest cell, at chemical potentials midway between those of the film's equilibria with its two neighbouring solids. In rev-vdW-DF2's tests of this slab with Cl, CO and an adatom, a finer k-mesh than the energies' moved an energy of adsorption by up to 0.02 eV (1.6%), a wider cell (where the site was the same) by 0.01 eV (1.2%), and more held layers by 0.09 eV (7.5%), where the percentages are of those energies' mean size.", "method": "Plane-wave PAW DFT in our DFT code. rev-vdW-DF2 made the structures and vibrations, from starts that learned potentials proposed, and r²SCAN+rVV10, optB88-vdW and RPBE are single points on those structures. optB88-vdW is close kin to rev-vdW-DF2, so their agreement shows little. RPBE has no dispersion, so it binds large fragments too weakly, to the slab and to each other. A star marks what is adsorbed. Energies are electronic, with no zero-point energy unless they say so. PET-MAD ran with D3 dispersion. The slab is Co48Si96, with its lowest 72 atoms held, in a cell of 1.49 nm² by 30 Å, with a dipole correction. Its k-mesh is 2×2 shifted for structures and 3×3 shifted for energies, which are extrapolated from a Gaussian smearing of 0.2 eV. Each energy had a search for lower electronic states. rev-vdW-DF2's also tested for a magnet, and the other methods have spin only where it found one. In a bond or a structure the slab's atoms are marked (s) and the layer's (l), and z is from the slab's highest atom under the layer alone. Atoms count as bonded within 1.22 times the sum of their covalent radii plus 0.1 Å, and hollows of different stacking aren't told apart. Wavenumbers are with the slab held still, so by the reduced mass the stretch of a bond to one of its atoms is too low, by up to about half where that atom is much the lighter. The layer is held still too, so the stretch of a heavy atom's bond to one of its light atoms can be several times too low. The layer's copies are spectators, and whatever the equation names is added to them. Every structure has that same count, which stay whole on the slab but are arranged anew, and its energy is taken against the layer alone, as its own search arranged it, which needn't be the lowest way. What is added can squeeze the spectators into the rest of a small cell, which can cost more than on a wide face at this coverage. Only a metal atom that is added, bare or in a complex, may bond to spectators, and not if one of its ligands is their like. Any other bond to one counts as another species, and so as another step. Whether such a layer would form, or last at a process's temperature, isn't tested here. Each reactant and product is at its lowest found, in a cell of its own with the whole layer. But SiH2I2* was sought by landing the free molecule, so a lower form may lie behind a barrier. A path may pass through such a form, and the values still count from the given one.", "the_layer_alone_in_rev-vdW-DF2": {"copies_by_their_bonds": {"C to 1 Si": 3, "C to 1 Co; C to 1 Si (×2)": 1, "C to 1 Co; C to 1 Co and 1 Si; C to 1 Si": 1, "C to 1 Co and 1 Si (×4); C to 1 Si": 1}}, "search": "The learned potential PET-MAD began 18 scans and 40 guesses with the bonds half made, tried tops in 64 further arrangements of the spectators, and refined the lowest. DFT tried 4 of its lowest paths, and a lower one may exist. Moves between sites, of the spectators too, are taken to be faster than the step.", "known_errors": ["Against 15 barriers of small molecules on Ru, Rh, Ir and NiAl, derived from measurements (three are those of functionals that match molecular beams, one of them RPBE), the mean absolute error was 0.41 eV (46% of the mean size) in rev-vdW-DF2, 0.50 (55%) in r²SCAN+rVV10, 0.35 (39%) in optB88-vdW and 0.16 (18%) in RPBE. On average rev-vdW-DF2 put the 7 from the gas 0.56 eV (77%) too low, the 5 splittings on the surface 0.29 eV (31%) too low and the 3 recombinations 0.28 eV (22%) too high. In rev-vdW-DF2, 29 differences between them of over 0.2 eV (0.87 on average) were 58% off, and 86% had the right sign. So rev-vdW-DF2 missed our pass mark (0.2 eV and 25%, with differences under 50% off and 85% right in sign). RPBE met it. Trends between faces are barely tested. No measured case had a halogen, a precursor or a large ligand, or was on Mo or a silicide.", "That check is of clean faces. Among spectators only two values were checked, water's binding among O on Ru and CO's barrier to burning among O on Rh (with 0.44 of a layer, against the measured 0.5), and the mean absolute error was 0.18 eV (20% of the mean size) in rev-vdW-DF2, 0.33 (37%) in r²SCAN+rVV10, 0.18 (21%) in optB88-vdW and 0.27 (30%) in RPBE. These are too few for a pass.", "A lower arrangement may exist. A fragment that is no step's reactant has seldom had such a start.", "Of 161 random states and tops on covered faces, a search twice as long from another seed found one lower by over 0.1 eV for 29 (18%), by 1.12 eV at most, and only a higher one for 25. It found one for 1 of the 2 that had none.", "In 14 random cases with no spin in the narrower cells, VASP's r²SCAN+rVV10 gave the saddles' heights over their two ends within 0.008 eV of this program's on average (1.0% of their mean size), and 0.04 eV at worst."], "outcome": "The top is a saddle that was converged on DFT's forces, with a negative curvature along its mode. DFT relaxations from its two sides gave the structures before and after it. Those could stop at 0.05 eV/Å, so either may be a shelf and no true minimum.", "top_above_the_reactants_eV": {"covered": {"rev-vdW-DF2": 0.92, "r²SCAN+rVV10": 0.95, "optB88-vdW": 1.02, "RPBE": 1.73, "range": "0.81 eV, 70% of their mean size (0.10 eV without RPBE)"}, "clean": {"rev-vdW-DF2": 0.33, "r²SCAN+rVV10": 0.27, "optB88-vdW": 0.37, "RPBE": 0.25}}, "top_above_the_free_molecule_eV": {"covered": {"rev-vdW-DF2": 0.37, "r²SCAN+rVV10": 0.37, "optB88-vdW": 0.29, "RPBE": 2.02, "range": "1.73 eV, 227% of their mean size (0.08 eV without RPBE)", "signs": "agree"}, "clean": {"rev-vdW-DF2": -0.2, "r²SCAN+rVV10": -0.27, "optB88-vdW": -0.26, "RPBE": 0.49}}, "top_above_the_products_eV": {"covered": {"rev-vdW-DF2": 0.61, "r²SCAN+rVV10": 0.77, "optB88-vdW": 0.56, "RPBE": 0.31, "range": "0.46 eV, 82% of their mean size (0.21 eV without RPBE)"}, "clean": {"rev-vdW-DF2": 1.51, "r²SCAN+rVV10": 1.68, "optB88-vdW": 1.37, "RPBE": 1.18}}, "reaction_energy_eV": {"covered": {"rev-vdW-DF2": 0.31, "r²SCAN+rVV10": 0.18, "optB88-vdW": 0.46, "RPBE": 1.42, "range": "1.24 eV, 209% of their mean size (0.28 eV without RPBE)", "signs": "agree"}, "clean": {"rev-vdW-DF2": -1.18, "r²SCAN+rVV10": -1.42, "optB88-vdW": -1.0, "RPBE": -0.93}}, "rise_of_the_top_from_the_clean_face_eV": {"rev-vdW-DF2": 0.57, "r²SCAN+rVV10": 0.64, "optB88-vdW": 0.56, "RPBE": 1.54, "range": "0.98 eV, 118% of their mean size (0.08 eV without RPBE)", "signs": "agree"}, "rates": {"about": "By transition-state theory, at kT/h over the highest in free energy of the top and the two sides, with no tunnelling, diffusion or count of equivalent paths. Where two fragments meet, a constant is per site, and is to be multiplied by both coverages. The adsorbate's atoms vibrate harmonically on a rigid slab, with imaginary modes and those under 50 cm⁻¹ raised to that, which understates the entropy of what is loosely bound. They leave out the layer's own vibrations and the entropy of its arrangements.", "°C": [200, 300, 400], "forward": {"rev-vdW-DF2_zero_point_change_to_the_top_eV": -0.15, "rev-vdW-DF2_prefactor_over_the_top_at_300_°C_per_s": "3.9e+12", "log10_rate_constant_per_s": {"rev-vdW-DF2": [4.4, 5.9, 6.9], "r²SCAN+rVV10": [4.0, 5.6, 6.7], "optB88-vdW": [3.3, 5.0, 6.2], "RPBE": [-4.3, -1.3, 0.9], "range": [8.7, 7.2, 6.0], "range_without_RPBE": [1.1, 0.9, 0.7]}}, "backward": {"rev-vdW-DF2_zero_point_change_to_the_top_eV": -0.13, "rev-vdW-DF2_prefactor_over_the_top_at_300_°C_per_s": "5.5e+13", "log10_rate_constant_per_s": {"rev-vdW-DF2": [8.6, 9.6, 10.3], "r²SCAN+rVV10": [6.9, 8.2, 9.1], "optB88-vdW": [9.1, 10.0, 10.7], "RPBE": [11.8, 12.2, 12.5], "range": [4.9, 4.0, 3.4], "range_without_RPBE": [2.2, 1.8, 1.6]}}, "from_the_gas": {"about": "Of an ideal gas that is trapped at every collision, and then either leaves or takes this step, on 15 sites a nm². It assumes a free way to where the path begins, which may be a ready hole in the layer, so the real chance may be orders of magnitude lower.", "collisions_per_site_and_s_at_10_Pa": [4800.0, 4400.0, 4000.0], "log10_chance_per_collision_if_the_way_in_is_free": {"rev-vdW-DF2": [-7.1, -6.4, -5.9], "r²SCAN+rVV10": [-7.1, -6.4, -5.9], "optB88-vdW": [-6.3, -5.7, -5.3], "RPBE": [-24.7, -21.0, -18.3], "range": [18.4, 15.3, 13.0], "range_without_RPBE": [0.8, 0.7, 0.6]}}}, "in_rev-vdW-DF2": {"apart": {"SiH2I2*": "it lies clear of the slab", "H*": "H to 1 Co and 1 Si", "SiHI2*": "Si to 1 Co and 1 Si"}, "along_the_path": {"before": {"eV_against_the_top_on_the_structures_mesh": -0.89, "parting_Si2–H4_Å": 1.49, "bonded": "it lies clear of the slab"}, "top": {"eV_against_the_top_on_the_structures_mesh": 0.0, "parting_Si2–H4_Å": 1.97, "bonded": "H to 1 Co"}, "after": {"eV_against_the_top_on_the_structures_mesh": -0.38, "parting_Si2–H4_Å": 3.11, "bonded": "Si to 1 Si; H to 1 Co and 1 Si"}}, "at_the_top": {"bonds_to_the_slab_Å": {"H4–Co(s)": [1.78]}, "own_bonds_Å": {"I1–Si2": 2.54, "Si2–H3": 1.51, "Si2–I5": 2.58}, "bader_charge_e": -0.39, "bader_charges_e": {"I1": -0.42, "Si2": 1.3, "H3": -0.63, "H4": -0.2, "I5": -0.44}, "work_function_eV": {"the_layer_alone": 4.06, "with_it": 4.65}, "wavenumbers_cm-1": "544i 28 33 38 53 63 87 164 269 306 539 589 645 776 2085", "to_the_nearest_spectators_Å": ["H3–H(l) 1.96", "Si2–H(l) 2.66", "I1–H(l) 2.86"], "structure_Å": "I1 0.00 0.00 4.45; Si2 1.21 1.59 2.88; H3 0.06 2.47 2.49; H4 1.77 1.16 1.04; I5 2.48 3.06 4.59; Co(s) 1.77 0.82 -0.71; H(l) -1.05 4.07 2.32; H(l) 2.04 3.89 1.83; H(l) -0.88 -0.23 1.74"}}, "notes": ["Some of the clean face's values are from a cell of another width.", "On the clean face, the saddle's mode hardly changes the reacting Si–H distance, so it's mainly another motion, such as a turn, a slide or an approach to the slab.", "In RPBE the reactant lies above the free molecule at this structure, so barriers and rates from that state mean little there."], "doubts": ["Some of these results are doubtful; see the notes after them."], "notes_on_the_results": {"doubts": ["In rev-vdW-DF2 2 of 6 starts of SiHI2* on the clean face didn't stay as they were. The lowest of those became SiHI* + I*, 0.36 eV below the given state, which may be short-lived."]}, "run_times": ["a search for a fragment's layers with the learned potential PET-MAD (244 atoms): 6,794 s on 16 vCPUs (AMD EPYC).", "anneals by molecular dynamics, and relaxations with a learned potential, and not DFT (204 atoms): 115 s on one shared H100.", "relaxations with a learned potential, and not DFT (204 atoms): 3 s on one shared H100.", "rev-vdW-DF2 relaxation of a slab in our DFT code, 4 runs (204 atoms): 220 to 486 s each on 16 vCPUs (AMD EPYC).", "rev-vdW-DF2 single point on a slab in our DFT code, with a search for lower electronic states, 2 runs (204 to 209 atoms): 345 to 369 s each on 32 vCPUs (AMD EPYC).", "a search for a fragment's poses with the learned potential PET-MAD (149 atoms): 952 s on 16 vCPUs (AMD EPYC).", "a search for a step's saddles with the learned potential PET-MAD, 2 runs (149 to 209 atoms): 3,096 to 6,764 s each on 16 vCPUs (AMD EPYC).", "a search for a fragment's poses among spectators with the learned potential PET-MAD (209 atoms): 1,491 s on 16 vCPUs (AMD EPYC).", "rev-vdW-DF2 search for a saddle and its ends in our DFT code, with the learned potential PET-MAD choosing the steps, 2 runs (209 atoms): 1,478 to 6,201 s each on 16 vCPUs (AMD EPYC).", "r²SCAN+rVV10 single point on a slab in our DFT code, with a search for lower electronic states, 2 runs (204 to 209 atoms): 197 to 664 s each on 32 vCPUs (AMD EPYC, Intel Xeon).", "optB88-vdW single point on a slab in our DFT code, with a search for lower electronic states, 2 runs (204 to 209 atoms): 66 to 70 s each on 32 vCPUs (AMD EPYC).", "RPBE single point on a slab in our DFT code, with a search for lower electronic states, 2 runs (204 to 209 atoms): 59 to 382 s each on 32 vCPUs (AMD EPYC, Intel Xeon).", "rev-vdW-DF2 single point on a slab in our DFT code, with a search for lower electronic states (204 atoms): 80 s on 16 vCPUs (AMD EPYC).", "rev-vdW-DF2 force constants of an adsorbate by finite differences in our DFT code (209 atoms): 786 s on 16 vCPUs (AMD EPYC)."]}